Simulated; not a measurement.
{"formula": "MgTi2O5", "space_group": "Cmcm", "property": "surface energy and band edges", "of": {"face": "(0 2 3)", "termination": "O, with O at 0.32 Å and O at 0.49 Å beneath it as cut"}, "method": {"name": "r²SCAN on a slab, with HSE06 for the band edges that are marked so", "program": "dft", "known_error": "In our tests on ten faces, ionisation energies were on average 0.4 eV off in HSE06 and 0.8 in r²SCAN, and up to 1.1 and 1.7 too low (MgO), and seven faces' affinities 0.3 and 0.4 eV off on average, and up to 0.9 and 1.2; the surface energy is untested."}, "notes": ["The band edges are the crystal's own, and leave out the face's states in the gap.", "The cut breaks 9.1 Ti–O (1.99 to 2.19 Å) and 6.1 Mg–O (2.00 to 2.20 Å) bonds per nm², for the two new faces together.", "The slab is bare and stoichiometric. A learned potential (PET-OMat) chose its cut and starting positions, from which r²SCAN relaxed it, with its middle held. A reconstruction may have been missed.", "The remaining notes are on the crystal's structure and ground state.", "In a wide-gap oxide of Ti, V, Nb, Ta, Mo or W, the gap in r²SCAN is typically 0 to 15% below the measured edge of absorption, by our tests."], "structure": {"cell": {"a": 3.728, "b": 9.724, "c": 10.015}, "sites": [["Mg", "4c", 0, 0.196, 0.25], ["Ti", "8f", 0, 0.1328, 0.5672], ["O", "4c", 0, 0.7833, 0.25], ["O", "8f", 0, 0.0465, 0.113], ["O", "8f", 0, 0.3137, 0.0623]], "relaxed_in": "r²SCAN", "starting_structure": "a calculated one from the Materials Project", "slab": {"atoms": 96, "thickness_A": 16.5, "surface_cell": {"a": 3.73, "b": 17.79, "gamma": 84.0}}}, "values": {"surface_energy_J_per_m2": 0.89, "ionisation_energy_eV": 7.49, "electron_affinity_eV": 4.22, "ionisation_energy_hse06_eV": 8.21, "electron_affinity_hse06_eV": 3.73, "gap_at_face_eV": 2.51, "filled_surface_states_above_valence_top_eV": 0.43, "empty_surface_states_below_conduction_bottom_eV": 0.32, "tensile_surface_stress_averaged_over_directions_N_per_m": 1.9, "outer_atoms_move_out_from_slab_middle_A": {"O": 0.02}}, "ground_state": {"method": "r²SCAN", "program": "dft", "energy_above_hull_meV_per_atom": 0, "magnetic_order": "none"}, "run_times": {"this_property": ["The learned potential PET-OMat, first guess at the structure, which DFT may not use (16 atoms): 10 s on 4 vCPUs (Intel Xeon).", "The learned potential PET-OMat, screening and relaxations of candidate slabs, 4 runs: from 44 s (at most 128 atoms, 1 face) to 4.0 min (at most 128 atoms, 13 faces) on 16 vCPUs, summing to 9.2 min.", "r²SCAN relaxation in a fixed cell, 8 runs (cell with vacuum): from 68 s (32 atoms, 25 k-points, 4 steps) to 12 min (144 atoms, 4 k-points, 6 steps) on 16 vCPUs, summing to 34 min.", "r²SCAN single point, 12 runs (cell with vacuum): from 21 s (48 atoms, 36 k-points) to 2.6 min (144 atoms, 6 k-points) on 16 vCPUs, summing to 11 min.", "r²SCAN single point, 5 runs: from 4 s (16 atoms, 108 k-points) to 16 s (32 atoms, 16 k-points, cell with vacuum) on 4 vCPUs (AMD EPYC), summing to 56 s.", "r²SCAN single point with band energies, 4 runs (cell with vacuum): from 65 s (48 atoms, 36 k-points, bands at 43 k-points) to 4.2 min (96 atoms, 18 k-points, bands at 21 k-points) on 16 vCPUs (AMD EPYC), summing to 12 min.", "r²SCAN single point with band energies, 2 runs (16 atoms, bands at 1 k-point): 4 s (30 k-points) and 5 s (54 k-points) on 4 vCPUs (AMD EPYC).", "HSE06 single point with band energies (16 atoms, 30 k-points, bands at 3 k-points): 68 s on 16 vCPUs (Intel Xeon).", "HSE06 single point, 3 runs (cell with vacuum): from 4.0 min (32 atoms, 16 k-points) to 40 min (64 atoms, 4 k-points) on 16 vCPUs, summing to 57 min.", "HSE06 single point (96 atoms, 4 k-points, cell with vacuum): 26 min on 32 vCPUs (AMD EPYC).", "Together these used 47 vCPU-hours.", "These runs were for 4 cuts of its faces together."]}}